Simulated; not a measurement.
{"formula": "Pb3Sn2GeTe6", "space_group": "C2/m", "property": "Bader charges", "method": {"name": "r²SCAN+rVV10, with Bader's analysis of the density", "program": "our DFT code", "known_error": "In our tests on over 100 crystals, our DFT code's and VASP's mean charges of an element differed by 0.01 e in the median, and by about 0.3 e at most, in perchlorates, where our DFT code's match a calculation with all the electrons."}, "notes": ["Sites are numbered by element in the order of the structure's list, and are given only where an element's atoms differ by 0.05 e or more.", "A Bader charge is not an oxidation state: in a salt it's usually smaller, and in an alloy it also counts how the atoms share the space.", "Our own script averages the atoms' charges, and gives any maximum of the density on a bond between two like atoms of a non-metal or metalloid to those atoms.", "The values leave out spin–orbit coupling.", "The remaining notes are on the crystal's structure and ground state.", "Without spin–orbit coupling, the gap in r²SCAN+rVV10 of a compound of Pb, Bi or Po can be far wider than the real one, as it is in PbTe and Bi₂Te₃.", "With spin–orbit coupling a gap in r²SCAN+rVV10 is usually too narrow, so it needn't be nearer the real one than the gap without."], "values": {"mean_charges_e": {"Pb": 0.72, "Sn": 0.72, "Ge": 0.5, "Te": -0.68}, "charges_of_unlike_sites_e": {"Te1": -0.68, "Te2": -0.72, "Te3": -0.65}, "mean_basin_volumes_Å3": {"Pb": 27.7, "Sn": 25.3, "Ge": 21.4, "Te": 38.2}}, "structure": {"cell": {"a": 19.592, "b": 4.482, "c": 8.999, "beta": 103.54}, "sites": [["Pb", "2a", 0, 0, 0], ["Pb", "4i", 0.332, 0, 0.6656], ["Sn", "4i", 0.3352, 0, 0.169], ["Ge", "2c", 0, 0, 0.5], ["Te", "4i", 0.1589, 0, 0.5854], ["Te", "4i", 0.1683, 0, 0.0796], ["Te", "4i", 0.4998, 0, 0.2671]], "relaxed_in": "r²SCAN+rVV10", "starting_structure": "a calculated one from the Alexandria database"}, "ground_state": {"method": "r²SCAN+rVV10", "program": "our DFT code", "energy_above_hull_meV_per_atom": 25, "magnetic_order": "none"}, "run_times": {"this_property": ["Our DFT code, r²SCAN+rVV10 single point with Bader charges (12 atoms, 120 k-points): 22 s on 16 vCPUs (Intel Xeon)."]}}